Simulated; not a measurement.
{"formula": "Sr3MgGa2", "space_group": "P4/mmm", "property": "electric field gradients and quadrupole couplings", "method": {"name": "r²SCAN", "program": "dft", "known_error": "In our tests on 74 crystals, 83 quadrupole couplings of various elements lay typically 10% from the measured ones, and within 25% four times in five, though small ones can be far off."}, "notes": ["The gradients are for atoms at rest. Vzz is the tensor's principal value of largest size. A coupling is the size of eQVzz/h, for the isotope's tabulated quadrupole moment Q (Stone, IAEA, INDC(NDS)-0833, 2021). A site's number counts its element's sites in the structure's order."], "caution": "Some of these results are doubtful; see the notes after them.", "structure": {"cell": {"a": 3.921, "c": 12.303}, "sites": [["Sr", "1a", 0, 0, 0], ["Sr", "2g", 0, 0, 0.3064], ["Mg", "1d", 0.5, 0.5, 0.5], ["Ga", "2h", 0.5, 0.5, 0.1568]], "relaxed_in": "r²SCAN", "starting_structure": "a calculated one from the Alexandria database"}, "values": {"sites": {"Sr1": {"Vzz_1e21_V_per_m2": 1.24, "asymmetry": 0.0, "isotope": "87Sr", "quadrupole_coupling_size_MHz": 9.13, "highest_NQR_line_MHz": 1.52}, "Sr2": {"Vzz_1e21_V_per_m2": -0.7, "asymmetry": 0.0, "isotope": "87Sr", "quadrupole_coupling_size_MHz": 5.18, "highest_NQR_line_MHz": 0.864}, "Mg": {"Vzz_1e21_V_per_m2": 0.09, "asymmetry": 0.0, "isotope": "25Mg", "quadrupole_coupling_size_MHz": 0.423, "highest_NQR_line_MHz": 0.127}, "Ga": {"Vzz_1e21_V_per_m2": -0.73, "asymmetry": 0.0, "Vzz_axis": "along c", "isotope": "69Ga", "quadrupole_coupling_size_MHz": 3.0, "highest_NQR_line_MHz": 1.5}}}, "ground_state": {"method": "r²SCAN", "program": "dft", "energy_above_hull_meV_per_atom": 89, "magnetic_order": "none"}, "notes_on_the_results": {"notes": ["By Löwdin's projections, Ga's p orbital along the axis of Vzz holds 0.78 electrons, and the two across it 0.70 each on average. These counts move charge from anions to cations, so they compare only between sites with like neighbours, and to about 0.03 electron. In our tests an imbalance of under 0.2 electron followed the gradient poorly.", "At Sr1, Sr2 and Mg, a coarser mesh of k-points may change the gradient by up to a quarter, or by 0.04 × 10²¹ V/m² where it is small."]}, "run_times": {"this_property": ["r²SCAN single point with electric field gradients (6 atoms, 2,250 k-points): 9 s on 16 vCPUs (AMD EPYC).", "r²SCAN single point with electric field gradients (6 atoms, 972 k-points): 12 s on 4 vCPUs (AMD EPYC).", "r²SCAN single point (6 atoms, 486 k-points): 14 s on 4 vCPUs (AMD EPYC).", "Together these used 4.1 vCPU-minutes."]}}